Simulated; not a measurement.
{"formula": "ScTi4Co5", "space_group": "P4/mmm", "property": "Bader charges", "method": {"name": "r²SCAN, with Bader's analysis of the density", "program": "our DFT code", "known_error": "In our tests on over 100 crystals, our DFT code's and VASP's mean charges of an element differed by 0.01 e in the median, and by about 0.3 e at most, in perchlorates, where our DFT code's match a calculation with all the electrons."}, "notes": ["Sites are numbered by element in the order of the structure's list, and are given only where an element's atoms differ by 0.05 e or more.", "A Bader charge is not an oxidation state: in a salt it's usually smaller, and in an alloy it also counts how the atoms share the space.", "Our own script averages the atoms' charges, and gives any maximum of the density on a bond between two like atoms of a non-metal or metalloid to those atoms.", "Electrons between the atoms, as in an electride, count as an atom's unless the density has a maximum there.", "The remaining notes are on the crystal's structure and ground state.", "r²SCAN puts the magnetic metals Cr, Fe and Co too low in energy beside many of their compounds, so one that has been made can seem unstable, most of all where that element is among its competing phases.", "r²SCAN can give a metal moments that are too large, or that the real one lacks, and can choose the wrong order."], "structure": {"cell": {"a": 3.013, "c": 15.179}, "sites": [["Sc", "1a", 0, 0, 0], ["Ti", "2g", 0, 0, 0.2047], ["Ti", "2g", 0, 0, 0.402], ["Co", "1d", 0.5, 0.5, 0.5], ["Co", "2h", 0.5, 0.5, 0.1147], ["Co", "2h", 0.5, 0.5, 0.3054]], "relaxed_in": "r²SCAN", "starting_structure": "a calculated one from the Alexandria database"}, "values": {"mean_charges_e": {"Sc": 1.44, "Ti": 1.33, "Co": -1.35}, "charges_of_unlike_sites_e": {"Co1": -1.31, "Co2": -1.43, "Co3": -1.29}, "mean_basin_volumes_Å3": {"Sc": 10.7, "Ti": 9.9, "Co": 17.5}}, "ground_state": {"method": "r²SCAN", "program": "our DFT code", "energy_above_hull_meV_per_atom": 2, "magnetic_order": "ferromagnetic"}, "run_times": {"this_property": ["Our DFT code, r²SCAN single point with Bader charges (10 atoms, 676 k-points, spin-polarised): 27 s on 16 vCPUs (AMD EPYC)."]}}